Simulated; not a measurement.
{"formula": "Mg4ZnO5", "space_group": "C2/m", "property": "large polarons", "method": {"name": "r²SCAN, by Fröhlich's model and Feynman's solution of it, from the band masses, the Born charges and the vibrations at Γ", "program": "dft", "known_error": "In our tests on six simple semiconductors and halides, the electrons' coupling lay within 20% of the value that follows from measurements in five (listed by Devreese, arXiv:cond-mat/0004497) and was half of it in CuCl (whose measured phonon we took from memory), and holes, edges of d or f bands and compounds of Pb, Bi or Po weren't tested."}, "notes": ["Masses are in electron masses, at the polar phonons' energy from each band edge, and α is the Fröhlich coupling. The model leaves out short-range forces, which can trap a carrier whatever its α.", "Here k is in the reciprocal vectors of the cell that is given.", "The remaining notes are on the crystal's structure and ground state.", "The gap in r²SCAN is typically 20 to 30% too narrow, by our tests."], "structure": {"cell": {"a": 9.89, "b": 2.984, "c": 7.304, "beta": 119.53}, "sites": [["Mg", "4i", 0.2017, 0, 0.7996], ["Mg", "4i", 0.4016, 0, 0.602], ["Zn", "2a", 0, 0, 0], ["O", "2c", 0, 0, 0.5], ["O", "4i", 0.2013, 0, 0.303], ["O", "4i", 0.3974, 0, 0.1022]], "relaxed_in": "r²SCAN", "starting_structure": "a calculated one from the Alexandria database"}, "values": {"electron_frohlich_coupling": 1.7, "electron_polaron_binding_meV": 142, "electron_polaron_mass_m_e": 0.5, "hole_frohlich_coupling": 3.89, "hole_polaron_binding_meV": 337, "hole_polaron_mass_m_e": null, "mean_longitudinal_polar_phonon_meV": 82}, "ground_state": {"method": "r²SCAN", "program": "dft", "energy_above_hull_meV_per_atom": 18, "magnetic_order": "none"}, "notes_on_the_results": {"notes": ["ε∞ is 3.28 and ε₀ is 11.8, and 1/ε∞ − 1/ε₀, as a mean over directions, is 0.220. The longitudinal polar modes that screen most lie at about 85 meV.", "Electrons, at Γ: the conductivity mass is 0.36, and α uses ⟨√m⟩² = 0.36. Summed over the polar modes, α is 1.70, and with a mean phonon of 82 meV the length √(ħ/2mω) is 11.5 Å. The polaron is bound by 142 meV, and its mass is 0.50.", "Holes, at the zone-boundary point k = (1, 0, −0.5): the conductivity mass is 1.6, and α uses ⟨√m⟩² = 1.9. Summed over the polar modes, α is 3.89, and with a mean phonon of 82 meV the length √(ħ/2mω) is 5.0 Å. The polaron is bound by 337 meV, and its mass is 5.7. With the band's anisotropy, the coupling adds to the polaron's mass, to first order, as α = 5.50 would in a round band. By direction and band, the masses run from about 0.56 to 9.4 or more, so one mass stands for them only roughly. So heavy a carrier, with so short a length, may really be a small polaron, which this model doesn't describe. The band is no ellipsoid, and by a rough estimate its warping could change the polaron's mass by over a fifth. So the polaron's mass counts as no value. Another valley at a point near k = (0.61, 0.12, 0.07), 0.06 eV further from the gap, is left out. By another interpolation of the bands, summed over the whole zone with any other valleys, the conductivity mass is about 2.0 instead.", "Each band within 0.12 eV of an edge is calculated out to 0.4 Å⁻¹ from it, and interpolated smoothly between the calculated directions. The conductivity mass is from the carriers' mean squared speed in those bands, by Boltzmann's weights. Their kT is set to two fifths of the phonons' energy, so that a parabolic band's current would be carried at that energy.", "For the coupling and the range of masses, a band is taken as a parabola in each direction, which understates α and the polaron's mass where it flattens further out. Where it doesn't reach the phonons' energy, the parabola is fitted where it comes nearest to that, and is rough. In the coupling, a split-off band counts by its Boltzmann factor at 300 K, or is left out if it's over 0.04 eV away and flat in some direction. A polaron's mass is the conductivity mass times the factor that Feynman's whole solution gives for the ellipsoid that best fits its band."]}, "run_times": {"this_property": ["r²SCAN DFPT Γ-point phonons, permittivity and Born charges with their ground state (10 atoms, 108 k-points, 108-point k-mesh for the density and further k-points of its own for the field's response): 68 s on 4 vCPUs (Intel Xeon Platinum 8488C).", "r²SCAN single point with band energies, 6 runs (10 atoms, 108 k-points): from 5 s (bands at 15 k-points) to 19 s (bands at 30 k-points) on 4 vCPUs, summing to 77 s.", "Together these used 9.7 vCPU-minutes."]}}